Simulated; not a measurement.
{"subject": "A step of wet etching: the B–N bond of B(OH)₂–NHBH₂, attacked in water by HF₂⁻, with 3 further water molecules", "context": "The cluster is a free molecule that stands for one site of boron nitride, with no lattice to hold it. The etchant is met in buffered and dilute HF. Clusters and etchants are crossed systematically, so this needn't be a workable etch, and one step's rate isn't a film's etch rate.", "cluster_smiles": "B[NH:2][B:1](O)O", "etchant_smiles": "[F-:3].F", "numbered_atoms": "1 is the centre, 2 leaves it, and 3 or an atom like it attacks. Protons on N, O, S and halogens are free to move, so the names are of the starting forms.", "total_charge": -1, "method": {"search": "A learned potential (OrbMol-v2), with a correction for the solvent that we fitted to DFT, searched at random for the complexes, intermediates and saddles, with protons passing directly or by way of the other molecules. It kept only paths on which the named etchant breaks the named bond, though a water may bind the centre too, and which leave the cluster's other bonds whole. So an attack by another of the molecules, on another bond or on a capping group may be faster. Most of that search ran on a quicker network that we taught to copy the potential, which then refined the lowest. All structures are closed shells, so no path by way of radicals, or of the solid's own electrons and holes, was searched.", "structures_and_vibrations": "B3LYP-D4 in PySCF, in a C-PCM continuum of water with SMD's radii (but at least 2 Å for metals), then converged the lowest candidates, followed each saddle downhill to both its ends by relaxations in short steps, and gave the vibrations, by differences of its forces. Its basis is def2-SVP on H to F, and def2-TZVP on heavier atoms without the main groups' f functions, with diffuse functions on N, chalcogens and halogens. Every structure, vibration and energy here is from DFT or beyond. ", "energies": "Final energies are single points by PySCF, in the def2-TZVPD basis with density fitting, in SMD's continuum of water at 25 °C, with SMD18's radii for Br and I and at least 2 Å for each metal. Elements past Kr have def2's scalar-relativistic core potentials, and there is no other relativity, no spin–orbit coupling and no counterpoise correction. The second continuum is C-PCM, with 1.2 times the van der Waals radii (1.32 Å for H, and at least 2.4 Å for metals) and no surface tensions. The values in a vacuum are on the same structures. There most ions with two or more negative charges don't bind their last electrons, which only the basis holds in. CCSD(T) is a composite estimate of its basis limit in a vacuum, with ωB97M-V's solvation energy added: Hartree–Fock in quadruple zeta, MP2's correlation extrapolated from triple and quadruple zeta (both by PySCF), and Psi4's DLPNO-CCSD(T) less its local MP2 in triple zeta, with its normal cut-offs, but for a tight one on pairs and looser ones on triples. The bases are jun-cc-pV(n+d)Z for H, B to F and Al to Cl, cc-pwCVnZ for the d block, and aug-cc-pwCVnZ less its highest diffuse shell for the heavier p block, with core potentials from Cu on. The d block's outer cores and the heavier p block's d shells are correlated, and other cores are frozen. On 14 small reactions of ours, the local approximation was 0.014 eV (0.6% of their mean size) from canonical CCSD(T) on average, and at most 0.04 eV (3%), and bound every complex a little too weakly.", "charges_and_bond_orders": "Charges, Wiberg's bond orders (both in intrinsic atomic orbitals) and frontier levels are ωB97M-V's in SMD. Atoms are numbered by their lines in that point's own structure, and angles are in degrees.", "free_energies": "A free energy adds to each method's energy the zero-point and thermal terms of a rigid rotor and harmonic oscillator, with Grimme's free-rotor entropy for soft modes, at 1 mol/L. Each state is the lowest arrangement that was found for it, with no symmetry number or entropy of conformers, so values are for one bond. Changes of conformer and of hydrogen bonds, the moves of protons away from an intermediate's centre or within the reactants' and products' complexes, and a metal's uptake of water are all taken to be fast.", "barriers_and_rates": "The barrier is the largest rise in free energy along the path, from the separate reactants, their complex, or any intermediate that is reached before that rise's top. B3LYP-D4, with estimated thermal terms, judges which minima off the path are so reached. But where such a minimum seemed deep enough to raise the barrier, and its way in lay within about 30 kJ/mol of that top, ωB97M-V at 25 °C settles it for all methods. Every method's barrier is along the path that is lowest by ωB97M-V, which needn't be its own lowest. Rates are Eyring's, with no tunnelling or recrossing. The continuum is that of pure water at 25 °C at every temperature, which is a rough stand-in for a hot or concentrated bath, and its own entropy is counted in the energy. Bringing molecules together costs a gas's entropy here, so a barrier from the separate reactants probably grows too fast with temperature, by roughly 15 kJ/mol in 100 K, and these rates give no reliable activation energy."}, "known_errors": "These calculations missed their check against measurements, in every method. On 31 measured rates of molecules in water, ωB97M-V's barriers are 13 kJ/mol (17%) off on average, which is over a hundredfold in rate. It orders 49 of 53 clearly different pairs of molecules' rates rightly, but its differences are about as far off as the measured ones are large. Against 19 etch rates of Si, Ge and their compounds, each taken as one site's barrier, it's 27 kJ/mol (30%) off, and orders only 16 of 21 clear pairs rightly, so it doesn't predict selectivities. Its 22 activation energies are 30 kJ/mol (51%) too low on average. No molecule tested an oxidation, fluoride's attack on Si, or any bond of Si or Ge but Si–O, and nothing tested HfO₂, ZrO₂, a low-k film or any III–V compound but AlN. In our own tests, three new searches in place of the one, with an earlier and less thorough way of following them up, moved 102 barriers by 4 kJ/mol (6%) on average, 13 of them by over 10, and by at most 26. Converging and vibrating the structures again in a triple-zeta basis on every atom moved 21 smaller cases' barriers by 1.2 kJ/mol (1.4%) on average, and by at most 4. The forces leave out the grid's response. Adding it, on a finer grid, moved 34 structures' free energies by 0.3 kJ/mol on average (0.4% of a typical barrier), and by at most 3.", "separate_reactants": {"about": "The zero of every level is the cluster alone at 1 mol/L, and the etchant together with its waters at 1 mol/L, each in the continuum. The etchant's waters are arranged as in a further search, for forms with fewer hydrogen bonds, whose softer vibrations lower the free energy. ", "cluster": {"centre": "B3", "centre's_charge": 0.95, "centre's_neighbours": [{"atoms": "B3–N2", "group": "NH(B), which leaves", "length_ang": 1.45, "bond_order": 0.92, "charge": -0.84, "hydrogen_bonds_accepted": 0}, {"atoms": "B3–O4", "group": "OH", "length_ang": 1.37, "bond_order": 1.01, "charge": -0.74, "hydrogen_bonds_accepted": 0, "angle_from_the_leaving_atom": 123}, {"atoms": "B3–O5", "group": "OH", "length_ang": 1.371, "bond_order": 1.02, "charge": -0.73, "hydrogen_bonds_accepted": 0, "angle_from_the_leaving_atom": 118}], "highest_filled_eV": -11.04, "lowest_empty_eV": 0.712}, "etchant_with_its_waters": {"molecules": "HF₂⁻ + 3 H₂O", "highest_filled_eV": -11.33, "imaginary_modes_counted_as_real_per_cm": ["52i"]}}, "mechanism": "associative: the centre takes a new group, and the bond breaks afterwards", "lowest_path_found": [{"point": "the reactants' complex", "molecules": "B₂H₅NO₂ + HF₂⁻ + 3 H₂O", "free_energy_at_25_C_kJ_per_mol": {"ωB97M-V": 24.3, "PBE0-D3(BJ)": 22.4, "r²SCAN-D4": 14.8, "LC-ωPBE-D3(BJ)": 31.4, "CCSD(T)": 28.5, "ωB97M-V in C-PCM": 20.9}, "energy_without_thermal_terms_by_ωB97M-V_kJ_per_mol": -43.6, "centre": "B3", "centre's_charge": 0.91, "centre's_neighbours": [{"atoms": "B3–N2", "group": "NH(B), which leaves", "length_ang": 1.454, "bond_order": 0.92, "charge": -0.82, "hydrogen_bonds_accepted": 0}, {"atoms": "B3–O4", "group": "OH", "length_ang": 1.373, "bond_order": 1.0, "charge": -0.73, "hydrogen_bonds_accepted": 1, "angle_from_the_leaving_atom": 119}, {"atoms": "B3–O5", "group": "OH", "length_ang": 1.367, "bond_order": 1.05, "charge": -0.74, "hydrogen_bonds_accepted": 0, "angle_from_the_leaving_atom": 117}]}, {"point": "saddle 1", "what": "Between the two ends of its descents, B3–F6 forms.", "unstable_mode_per_cm": "218i", "that_mode_mostly_changes": ["B3–F6"], "free_energy_at_25_C_kJ_per_mol": {"ωB97M-V": 57.3, "PBE0-D3(BJ)": 60.4, "r²SCAN-D4": 52.8, "LC-ωPBE-D3(BJ)": 66.1, "CCSD(T)": 61.9, "ωB97M-V in C-PCM": 51.0}, "energy_without_thermal_terms_by_ωB97M-V_kJ_per_mol": -9.4, "centre": "B3", "centre's_charge": 0.88, "centre's_neighbours": [{"atoms": "B3–N2", "group": "NH(B), which leaves", "length_ang": 1.487, "bond_order": 0.84, "charge": -0.81, "hydrogen_bonds_accepted": 0}, {"atoms": "B3–O4", "group": "OH", "length_ang": 1.394, "bond_order": 0.97, "charge": -0.78, "hydrogen_bonds_accepted": 0, "angle_from_the_leaving_atom": 115}, {"atoms": "B3–O5", "group": "OH", "length_ang": 1.414, "bond_order": 0.88, "charge": -0.74, "hydrogen_bonds_accepted": 1, "angle_from_the_leaving_atom": 118}, {"atoms": "B3–F6", "group": "F", "length_ang": 1.858, "bond_order": 0.32, "charge": -0.55, "hydrogen_bonds_accepted": 2, "angle_from_the_leaving_atom": 101}]}, {"point": "intermediate 1", "what": "an adduct", "molecules": "B₂H₅NO₂F⁻ + HF + 3 H₂O", "free_energy_at_25_C_kJ_per_mol": {"ωB97M-V": 35.1, "PBE0-D3(BJ)": 36.5, "r²SCAN-D4": 27.5, "LC-ωPBE-D3(BJ)": 41.5, "CCSD(T)": 39.1, "ωB97M-V in C-PCM": 28.1}, "energy_without_thermal_terms_by_ωB97M-V_kJ_per_mol": -38.0, "centre": "B3", "centre's_charge": 0.9, "centre's_neighbours": [{"atoms": "B3–N2", "group": "NH(B), which leaves", "length_ang": 1.517, "bond_order": 0.79, "charge": -0.81, "hydrogen_bonds_accepted": 0}, {"atoms": "B3–O4", "group": "OH", "length_ang": 1.453, "bond_order": 0.81, "charge": -0.77, "hydrogen_bonds_accepted": 1, "angle_from_the_leaving_atom": 114}, {"atoms": "B3–O5", "group": "OH", "length_ang": 1.484, "bond_order": 0.74, "charge": -0.71, "hydrogen_bonds_accepted": 1, "angle_from_the_leaving_atom": 109}, {"atoms": "B3–F6", "group": "F", "length_ang": 1.479, "bond_order": 0.64, "charge": -0.52, "hydrogen_bonds_accepted": 1, "angle_from_the_leaving_atom": 109}]}, {"point": "saddle 2", "what": "Between the two ends of its descents, H13 moves from F7 to N2.", "unstable_mode_per_cm": "680i", "that_mode_mostly_changes": ["F7–H13", "N2–H13"], "free_energy_at_25_C_kJ_per_mol": {"ωB97M-V": 74.3, "PBE0-D3(BJ)": 72.8, "r²SCAN-D4": 62.8, "LC-ωPBE-D3(BJ)": 76.6, "CCSD(T)": 79.9, "ωB97M-V in C-PCM": 72.2}, "energy_without_thermal_terms_by_ωB97M-V_kJ_per_mol": 4.6, "centre": "B3", "centre's_charge": 0.93, "centre's_neighbours": [{"atoms": "B3–N2", "group": "NH₂(B), which leaves", "length_ang": 1.587, "bond_order": 0.65, "charge": -0.83, "hydrogen_bonds_accepted": 0}, {"atoms": "B3–O4", "group": "OH", "length_ang": 1.452, "bond_order": 0.81, "charge": -0.77, "hydrogen_bonds_accepted": 1, "angle_from_the_leaving_atom": 113}, {"atoms": "B3–O5", "group": "OH", "length_ang": 1.448, "bond_order": 0.83, "charge": -0.77, "hydrogen_bonds_accepted": 1, "angle_from_the_leaving_atom": 107}, {"atoms": "B3–F6", "group": "F", "length_ang": 1.451, "bond_order": 0.69, "charge": -0.53, "hydrogen_bonds_accepted": 0, "angle_from_the_leaving_atom": 106}], "other_changing_bonds": [{"atoms": "N2–H13", "length_ang": 1.255, "bond_order": 0.42}, {"atoms": "F7–H13", "length_ang": 1.203, "bond_order": 0.36}]}, {"point": "intermediate 2", "what": "an adduct", "molecules": "B₂H₆NO₂F + F⁻ + 3 H₂O", "free_energy_at_25_C_kJ_per_mol": {"ωB97M-V": 69.8, "PBE0-D3(BJ)": 70.0, "r²SCAN-D4": 59.4, "LC-ωPBE-D3(BJ)": 73.4, "CCSD(T)": 75.5, "ωB97M-V in C-PCM": 69.9}, "energy_without_thermal_terms_by_ωB97M-V_kJ_per_mol": -10.7, "centre": "B3", "centre's_charge": 0.95, "centre's_neighbours": [{"atoms": "B3–N2", "group": "NH₂(B), which leaves", "length_ang": 1.726, "bond_order": 0.47, "charge": -0.78, "hydrogen_bonds_accepted": 0}, {"atoms": "B3–O4", "group": "OH", "length_ang": 1.434, "bond_order": 0.84, "charge": -0.77, "hydrogen_bonds_accepted": 1, "angle_from_the_leaving_atom": 109}, {"atoms": "B3–O5", "group": "OH", "length_ang": 1.406, "bond_order": 0.92, "charge": -0.81, "hydrogen_bonds_accepted": 0, "angle_from_the_leaving_atom": 108}, {"atoms": "B3–F6", "group": "F", "length_ang": 1.435, "bond_order": 0.7, "charge": -0.5, "hydrogen_bonds_accepted": 0, "angle_from_the_leaving_atom": 102}]}, {"point": "saddle 3", "what": "Between the two ends of its descents, B3–N2 breaks.", "unstable_mode_per_cm": "196i", "that_mode_mostly_changes": ["N2–B3"], "free_energy_at_25_C_kJ_per_mol": {"ωB97M-V": 67.2, "PBE0-D3(BJ)": 68.5, "r²SCAN-D4": 56.8, "LC-ωPBE-D3(BJ)": 73.7, "CCSD(T)": 74.1, "ωB97M-V in C-PCM": 64.3}, "energy_without_thermal_terms_by_ωB97M-V_kJ_per_mol": -11.9, "note": "By ωB97M-V, with the thermal terms, it lies under a neighbouring minimum, and so is no barrier from that side.", "centre": "B3", "centre's_charge": 0.96, "centre's_neighbours": [{"atoms": "B3–N2", "group": "NH₂(B), which leaves", "length_ang": 1.876, "bond_order": 0.36, "charge": -0.78, "hydrogen_bonds_accepted": 0}, {"atoms": "B3–O4", "group": "OH", "length_ang": 1.417, "bond_order": 0.88, "charge": -0.76, "hydrogen_bonds_accepted": 1, "angle_from_the_leaving_atom": 104}, {"atoms": "B3–O5", "group": "OH", "length_ang": 1.386, "bond_order": 0.97, "charge": -0.81, "hydrogen_bonds_accepted": 0, "angle_from_the_leaving_atom": 106}, {"atoms": "B3–F6", "group": "F", "length_ang": 1.414, "bond_order": 0.73, "charge": -0.48, "hydrogen_bonds_accepted": 0, "angle_from_the_leaving_atom": 101}]}, {"point": "the products' complex", "molecules": "BH₂O₂F₂⁻ + BH₄N + 3 H₂O", "free_energy_at_25_C_kJ_per_mol": {"ωB97M-V": -23.0, "PBE0-D3(BJ)": -16.0, "r²SCAN-D4": -24.8, "LC-ωPBE-D3(BJ)": -12.8, "CCSD(T)": -21.0, "ωB97M-V in C-PCM": -26.9}, "energy_without_thermal_terms_by_ωB97M-V_kJ_per_mol": -91.9, "centre": "B3", "centre's_charge": 0.99, "centre's_neighbours": [{"atoms": "B3–N2", "group": "NH₂(B), which leaves", "length_ang": 3.667, "bond_order": 0, "charge": -0.77, "hydrogen_bonds_accepted": 0}, {"atoms": "B3–O4", "group": "OH", "length_ang": 1.456, "bond_order": 0.79, "charge": -0.79, "hydrogen_bonds_accepted": 1}, {"atoms": "B3–O5", "group": "OH", "length_ang": 1.433, "bond_order": 0.83, "charge": -0.82, "hydrogen_bonds_accepted": 1}, {"atoms": "B3–F6", "group": "F", "length_ang": 1.434, "bond_order": 0.69, "charge": -0.54, "hydrogen_bonds_accepted": 0}, {"atoms": "B3–F7", "group": "F", "length_ang": 1.467, "bond_order": 0.65, "charge": -0.53, "hydrogen_bonds_accepted": 1}], "imaginary_modes_counted_as_real_per_cm": ["24i"]}], "barrier": {"at_25_C_kJ_per_mol": {"ωB97M-V": 74.3, "PBE0-D3(BJ)": 72.8, "r²SCAN-D4": 62.8, "LC-ωPBE-D3(BJ)": 76.6, "CCSD(T)": 79.9, "ωB97M-V in C-PCM": 72.2}, "range_over_the_methods_kJ_per_mol": 17.1, "that_range_as_percent_of_ωB97M-V's_barrier": 23, "by_ωB97M-V_it_runs": "from the separate reactants to saddle 2", "its_parts_by_ωB97M-V_kJ_per_mol": {"energy_in_a_vacuum": -35.8, "the_continuum": 40.4, "zero_point_energy": 6.5, "thermal_enthalpy": -7.2, "minus_T_times_entropy": 70.4}, "the_same_rise_by_the_structures'_B3LYP-D4_kJ_per_mol": 80.2}, "rates": [{"celsius": 25, "barrier_by_ωB97M-V_kJ_per_mol": 74.3, "log10_of_the_rate_per_second_with_1_mol_per_L_of_etchant": {"ωB97M-V": -0.2, "PBE0-D3(BJ)": 0.0, "r²SCAN-D4": 1.8, "LC-ωPBE-D3(BJ)": -0.6, "CCSD(T)": -1.2, "ωB97M-V in C-PCM": 0.1}, "log10_of_the_dilute_rate_constant_from_the_separate_reactants_by_ωB97M-V_L_per_mol_s": -0.2}, {"celsius": 80, "barrier_by_ωB97M-V_kJ_per_mol": 86.3, "log10_of_the_rate_per_second_with_1_mol_per_L_of_etchant": {"ωB97M-V": 0.1, "PBE0-D3(BJ)": 0.3, "r²SCAN-D4": 1.8, "LC-ωPBE-D3(BJ)": -0.2, "CCSD(T)": -0.7, "ωB97M-V in C-PCM": 0.4}}], "net_reaction": {"about": "That bond's reaction with the neutral reagent, between separate molecules in the continuum with no explicit water, each at 1 mol/L but for water, which is pure. Against eight measured equilibria, ωB97M-V's net reactions are 28 kJ/mol (109%) too favourable for the four in which HF replaces a borate's OH, and 6 (47%) off on average for the rest. Against the NBS tables (Wagman et al., J. Phys. Chem. Ref. Data 11, Suppl. 2, 1982), ωB97M-V in SMD hydrates a lone HF 14 kJ/mol (43%) too weakly, and a water 4 kJ/mol (16%) too strongly, which by itself makes the side with HF too high.", "smiles": "BNB(O)O + F >> BN + OB(O)F", "free_energy_at_25_C_kJ_per_mol": {"ωB97M-V": -60.4, "PBE0-D3(BJ)": -58.0, "r²SCAN-D4": -64.5, "LC-ωPBE-D3(BJ)": -58.8, "CCSD(T)": -57.8, "ωB97M-V in C-PCM": -61.8}, "energy_without_thermal_terms_by_ωB97M-V_kJ_per_mol": -54.2}, "starts_in_the_search": 8441, "series": ["B(OH)₂ bound to a bridge, in which what changes is the group that leaves", "B(OH)₂–NHBH₂ with each etchant"], "structures_ang": {"the separate cluster": ["B -0.604 -0.347 1.533", "N -0.762 0.022 0.189", "B 0.269 0.190 -0.817", "O 1.601 -0.003 -0.561", "O -0.127 0.558 -2.077", "H 0.505 -0.570 1.964", "H -1.569 -0.442 2.252", "H -1.710 0.199 -0.141", "H 1.787 -0.260 0.355", "H 0.612 0.653 -2.698"], "the reactants' complex": ["B -2.078 2.125 -1.862", "N -0.698 2.093 -1.615", "B 0.023 1.488 -0.506", "O -0.693 0.817 0.454", "O 1.383 1.630 -0.500", "F 0.727 -0.295 2.457", "F 2.695 0.252 1.435", "O 2.548 -2.062 -0.193", "O 0.142 -2.674 1.160", "O -1.859 -1.569 -0.472", "H -2.846 1.612 -1.086", "H -2.491 2.676 -2.857", "H -0.095 2.547 -2.301", "H -0.172 0.446 1.203", "H 1.865 1.170 0.222", "H 1.754 -0.026 1.986", "H -0.599 -2.391 0.577", "H 1.702 -2.367 0.204", "H 2.740 -1.243 0.302", "H 0.303 -1.891 1.727", "H -1.589 -0.668 -0.190", "H -2.765 -1.671 -0.143"], "saddle 1": ["B -2.293 -1.660 -1.801", "N -1.721 -0.407 -1.614", "B -0.450 -0.051 -0.929", "O 0.129 1.148 -1.340", "O 0.426 -1.104 -0.576", "F -1.086 0.423 0.751", "F -2.212 -1.292 1.935", "O 2.982 -0.872 0.359", "O 2.389 1.847 0.170", "O 0.474 2.043 2.186", "H -1.732 -2.652 -1.384", "H -3.351 -1.773 -2.380", "H -2.232 0.397 -1.973", "H 0.962 1.369 -0.866", "H -0.029 -1.953 -0.477", "H -1.734 -0.573 1.428", "H 3.008 -1.180 1.277", "H 2.053 -1.030 0.060", "H 2.727 0.932 0.299", "H 1.804 2.001 0.947", "H 0.044 2.909 2.248", "H -0.158 1.478 1.680"], "intermediate 1": ["B -2.588 -1.472 1.324", "N -1.980 -1.182 0.113", "B -0.566 -0.715 -0.176", "O 0.198 -0.381 1.014", "O -0.606 0.432 -1.117", "F 0.155 -1.788 -0.896", "F -1.570 2.439 -0.261", "O 1.985 1.411 -1.461", "O 1.023 2.221 1.104", "O 2.838 -1.230 -1.158", "H -1.975 -1.335 2.364", "H -3.733 -1.868 1.364", "H -2.538 -1.327 -0.728", "H -0.201 -0.763 1.809", "H 0.302 0.724 -1.370", "H -1.173 1.540 -0.637", "H 2.417 0.539 -1.313", "H 1.839 1.781 -0.563", "H 0.748 1.272 1.171", "H 0.219 2.646 0.755", "H 3.292 -1.424 -0.323", "H 1.913 -1.521 -1.015"], "saddle 2": ["B -1.507 1.486 -1.822", "N -0.307 1.266 -1.055", "B -0.331 1.434 0.523", "O -1.296 0.558 1.163", "O 1.011 1.177 1.002", "F -0.703 2.814 0.778", "F 0.273 -1.055 -1.617", "O 2.527 -0.853 -0.063", "O -1.027 -2.107 0.547", "O 1.427 -2.689 1.805", "H -2.567 1.165 -1.345", "H -1.439 1.935 -2.938", "H -0.036 0.070 -1.323", "H -2.207 0.829 0.981", "H 1.039 1.190 1.970", "H 1.867 -1.090 -0.747", "H 2.085 -0.085 0.372", "H 0.513 -2.566 1.461", "H -0.587 -1.940 -0.314", "H -1.187 -1.185 0.864", "H 1.949 -2.099 1.217", "H 0.504 1.747 -1.458"], "intermediate 2": ["B -1.529 1.518 -1.666", "N -0.435 0.957 -0.882", "B -0.806 1.265 0.775", "O -1.634 0.201 1.263", "O 0.400 1.446 1.475", "F -1.526 2.503 0.691", "F 0.126 -1.674 -1.323", "O 2.604 -1.059 -0.990", "O -0.423 -2.306 1.142", "O 1.912 -0.876 1.715", "H -2.560 0.900 -1.716", "H -1.390 2.576 -2.219", "H -0.306 -0.081 -0.988", "H -2.487 0.144 0.810", "H 0.923 0.618 1.594", "H 1.648 -1.300 -1.181", "H 2.732 -0.193 -1.404", "H 2.291 -0.894 0.806", "H -0.212 -2.180 0.175", "H -0.935 -1.490 1.334", "H 1.140 -1.486 1.643", "H 0.466 1.410 -1.053"], "saddle 3": ["B -1.656 2.026 -1.236", "N -0.620 1.088 -0.889", "B -1.456 -0.591 -0.925", "O -0.439 -1.470 -1.373", "O -1.973 -0.800 0.344", "F -2.470 -0.357 -1.883", "F -0.298 -1.244 2.270", "O 1.505 -2.015 0.558", "O 2.925 0.312 0.542", "O 0.556 1.197 1.833", "H -1.749 2.417 -2.370", "H -2.426 2.374 -0.380", "H -0.263 1.127 0.082", "H -0.186 -1.323 -2.296", "H -1.310 -1.009 1.061", "H 0.228 0.292 2.080", "H 0.939 -1.900 -0.236", "H 0.869 -1.787 1.292", "H 2.491 -0.582 0.534", "H 3.725 0.201 1.076", "H 0.160 1.020 -1.545", "H 1.448 1.025 1.462"], "the products' complex": ["B -2.523 2.126 0.271", "N -1.184 2.432 0.455", "B 1.816 0.506 -0.402", "O 0.946 0.140 -1.511", "O 1.123 0.484 0.852", "F 2.366 1.817 -0.588", "F 2.972 -0.397 -0.395", "O 2.184 -2.988 0.355", "O -0.303 -1.991 1.164", "O -1.434 -1.081 -1.138", "H -3.335 3.013 0.134", "H -2.879 0.967 0.256", "H -0.843 3.390 0.482", "H 1.433 0.016 -2.338", "H -0.924 -2.178 1.883", "H -0.442 1.736 0.580", "H 0.666 -0.363 1.016", "H 1.292 -2.760 0.691", "H -0.852 -1.756 0.373", "H -2.040 -0.372 -0.868", "H -0.578 -0.615 -1.333", "H 2.536 -2.126 0.061"]}, "run_times": ["search by a learned potential (OrbMol-v2) plus a model of solvation, 2 runs (12 to 22 atoms): 333 to 907 s each on 16 vCPUs (AMD EPYC).", "convergence of saddles, with the descents to their ends, by B3LYP-D4 in C-PCM water, in PySCF, 4 runs (22 atoms): 376 to 711 s each on 8 vCPUs (AMD EPYC, Intel Xeon).", "relaxation of the lowest candidates by B3LYP-D4 in C-PCM water, in PySCF, 5 runs (22 atoms): 32 to 270 s each on 8 vCPUs (AMD EPYC).", "vibrations by B3LYP-D4 in C-PCM water, in PySCF, 7 runs (22 atoms): 309 to 455 s each on 16 vCPUs (AMD EPYC).", "def2-TZVPD single points in PySCF, in four functionals in SMD water, and in ωB97M-V also in C-PCM and a vacuum, 14 runs (2 to 22 atoms): 11 to 909 s each on 4 vCPUs (AMD EPYC, Intel Xeon).", "search by a learned potential (OrbMol-v2) plus a model of solvation, 4 runs (2 to 10 atoms): 11 to 325 s each on 4 vCPUs (AMD EPYC, Intel Xeon).", "relaxation of the lowest candidates by B3LYP-D4 in C-PCM water, in PySCF, 5 runs (2 to 12 atoms): 12 to 105 s each on 4 vCPUs (AMD EPYC).", "vibrations by B3LYP-D4 in C-PCM water, in PySCF, 5 runs (2 to 12 atoms): 7 to 189 s each on 4 vCPUs (AMD EPYC)."]}